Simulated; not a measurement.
{"formula": "Dy5Tc2O12", "space_group": "C2/m", "property": "magnetic ground state among collinear orders", "method": {"name": "r²SCAN", "program": "our DFT code", "known_error": "On insulators without a U in our tests, it told rightly whether a magnet has a net moment or is an antiferromagnet in 124 of 135, missed measured ordered moments by 0.4 μB on average, and gave an order to 9 of 22 that really have none. Its competing phases and elements may have used any of our builds. Put on one zero, their energies agreed within 0.13 meV per atom in nine of ten, but about one magnetic run in fifty ended in another state."}, "notes": ["The moments are spins alone, and a site's is that within a sphere whose radius is about 0.4 of its atom's shortest bond. That holds only a third to three quarters of a 4d or 5d ion's spin.", "A label such as O4 counts that element's sites, in the structure's order.", "Dy is calculated as trivalent, with its 4f electrons held in the core, so their moment and levels are left out. Its PAW file is pslibrary's, regenerated with an added f projector that was set by agreement with VASP."], "caution": "Some of these results are doubtful; see the notes after them.", "structure": {"cell": {"a": 12.334, "b": 5.659, "c": 7.429, "beta": 107.8}, "sites": [["Dy", "2a", 0, 0, 0], ["Dy", "4i", 0.3038, 0, 0.1418], ["Dy", "4i", 0.3132, 0, 0.6728], ["Tc", "4h", 0, 0.2213, 0.5], ["O", "4i", 0.0004, 0, 0.2983], ["O", "4i", 0.4989, 0, 0.3225], ["O", "8j", 0.154, 0.2518, 0.0743], ["O", "8j", 0.1643, 0.2525, 0.5832]], "relaxed_in": "r²SCAN", "starting_structure": "a calculated one from the Open Quantum Materials Database"}, "values": {"magnetic_order_without_4f_moments": "antiferromagnetic", "kind_of_order_is_decided_in_this_method": true, "net_moment_without_4f_moments_μB_per_formula_unit": 0.0, "site_moments_without_4f_moments_μB": {"Tc": [0.9, -0.9], "O4": [0.09, -0.09]}, "list_of_orders_from_another_structure_or_filling": [{"order": "the ground state's order (spins opposed in all of the Tc–Tc pairs at 2.38 Å, none at 3.22 Å, half at 6.19 Å and none at 7.47 Å)", "energy_meV_per_magnetic_atom": -64}, {"order": "spins opposed in all of the Tc–Tc pairs at 2.38 Å, none at 3.22 Å, half at 6.19 Å and all at 7.47 Å", "energy_meV_per_magnetic_atom": -64}, {"order": "spins opposed in all of the Tc–Tc pairs at 2.38 Å, all at 3.22 Å, all at 6.19 Å and none at 7.47 Å (0.3 to 0.8 μB on Tc)", "energy_meV_per_magnetic_atom": -47}, {"order": "spins opposed in all of the Tc–Tc pairs at 2.38 Å, all at 3.22 Å, all at 6.19 Å and all at 7.47 Å (0.3 to 0.8 μB on Tc)", "energy_meV_per_magnetic_atom": -47}, {"order": "parallel spins (0.3 μB on Tc)", "energy_meV_per_magnetic_atom": 0}]}, "ground_state": {"method": "r²SCAN", "program": "our DFT code", "energy_above_hull_meV_per_atom": 0}, "notes_on_the_results": {"notes": ["By their coarse meshes of k-points, the list's energies can be several meV off.", "The runs in the list of orders had another structure, spin state or filling of the orbitals than the ground state, so their energies don't measure the coupling of its spins.", "Spins are opposed in all of the Tc–Tc pairs at 2.51 Å and in none at 3.15 Å. The spins form (110) layers 2.3 to 2.8 Å apart, two up and two down.", "This is the lowest state found from 14 collinear starts. The list's distances and energies, per Tc, are from rougher runs with fewer k-points, on the structure to which parallel spins first relaxed. With the two compared states relaxed and with the full k-points, this state lies 71 meV per Tc below parallel spins. The list leaves out further states, from −31 up.", "Parallel spins gain 43 meV per Tc when they are relaxed from the opposed order's symmetrised structure and larger moments. That shifts atoms by up to 0.06 Å, and the gain includes any tilts or other moves that come with it. The comparison of the orders is with that state.", "Without a U, the gap in r²SCAN of a compound with moments on an open d shell can be several times too narrow."]}}